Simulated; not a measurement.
{"formula": "CdZn4Se4S", "space_group": "Imm2", "property": "point defect", "of": {"defect": "S on Se's site", "site": ["Se", "4d", 0, 0.105, 0.2758]}, "method": {"name": "HSE06 supercell at one k-point, with the atoms held where r²SCAN left them after a search in PBEsol, and corrected for its size", "program": "VASP 6.6.1, with our DFT code for the band gap and the permittivities, and pydefect 0.10.1 for the correction", "known_error": "This sort of defect wasn't checked systematically, but donors' levels deeper than 0.1 eV were 0.3 eV from measured ones on average, and anion vacancies' 0.5 eV."}, "notes": ["VASP then ran HSE06 on one of the defect's structures and on the perfect cell, with the atoms held. Those are the states that were stable in r²SCAN or might become so, and the hybrid hasn't tested any other charge. The valence-band top is the perfect cell's highest level, moved by r²SCAN's step from its k-point to the true top, and the gap of 2.3 eV is HSE06's by our DFT code.", "An electron that might trap itself beside it wasn't sought. Only the nearest neighbours are listed, so longer bonds may be left out.", "The remaining notes are on the crystal's structure and ground state.", "The gap in r²SCAN is typically 20 to 30% too narrow, by our tests."], "structure": {"cell": {"a": 4.03, "b": 20.11, "c": 5.722}, "sites": [["Cd", "2a", 0, 0, 0], ["Zn", "4d", 0, 0.203, 0.0213], ["Zn", "4d", 0, 0.4007, 0.0198], ["Se", "4d", 0, 0.105, 0.2758], ["Se", "4d", 0, 0.3016, 0.2743], ["S", "2b", 0, 0.5, 0.2309]], "relaxed_in": "r²SCAN", "starting_structure": "a calculated one from the Materials Project"}, "values": {"host_band_gap_eV": 2.3, "stable_charges": [0], "transition_levels": []}, "ground_state": {"method": "r²SCAN", "program": "our DFT code", "energy_above_hull_meV_per_atom": 13, "magnetic_order": "none"}, "notes_on_the_results": {"notes": ["Charges from +2 to −2 were calculated, in a supercell of 50 atoms whose images lie 9.9 Å apart. There, at one mean-value k-point, away from Γ, VASP relaxed 18 defect structures with PBEsol, and then, with r²SCAN, the best at each charge that the defect held. A relaxation stops, often at its first step in the second functional, once it is predicted to gain under 4 meV more in the first or 8 meV in the second, and that gain is counted. One that runs out of steps may have up to 50 meV left. The size correction (after Kumagai and Oba) uses a static permittivity of 9.5. Of two sites it is on the one that is lowest at a charge of 0, by 0.01 eV in PBEsol. Its other charges were started only there, and on another site its levels may differ.", "The defect is neutral at every Fermi level, with no level found in the gap. No positive state was found to be stable in the gap. No negative state was found to be stable in the gap.", "Counting from the valence-band top, the study from r²SCAN's energies, in the same gap, has no level in the gap.", "At a charge of 0, it has 3 Zn at 2.35 Å and 1 Cd at 2.56 Å, where Se had 3 Zn at 2.45 Å and 1 Cd at 2.64 Å."]}, "run_times": {"this_property": ["Our DFT code, r²SCAN single point (10 atoms, 40 k-points): 6 s on 4 vCPUs (AMD EPYC 9R45).", "Our DFT code, HSE06 single point (10 atoms, 48 k-points): 54 s on 16 vCPUs (Intel Xeon).", "Our DFT code, r²SCAN single point with band energies (10 atoms, 100 k-points, bands at 4 k-points): 33 s on 4 vCPUs (Intel Xeon Platinum 8259CL).", "Our DFT code, r²SCAN DFPT Γ-point phonons, permittivity and Born charges with their ground state (10 atoms, 60 k-points, 405-point k-mesh for the density and further k-points of its own for the field's response): 6.5 min on 4 vCPUs (Intel Xeon 6975P-C).", "pydefect, finite-size charge corrections, 15 runs: 2 to 3 s each on 4 vCPUs (AMD EPYC), summing to 34 s.", "Its runs, timed or not, include those on the perfect crystal, and the semilocal search for the defect's structures."]}}